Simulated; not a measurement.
{"formula": "MgBr2·9H2O", "space_group": "C2/c", "property": "Bader charges", "method": {"name": "r²SCAN+rVV10, with Bader's analysis of the density", "program": "our DFT code", "known_error": "In our tests on over 100 crystals, our DFT code's and VASP's mean charges of an element differed by 0.01 e in the median, and by about 0.3 e at most, in perchlorates, where our DFT code's match a calculation with all the electrons."}, "notes": ["Sites are numbered by element in the order of the structure's list, and are given only where an element's atoms differ by 0.05 e or more.", "A Bader charge is not an oxidation state: in a salt it's usually smaller, and in an alloy it also counts how the atoms share the space.", "Our own script averages the atoms' charges, and gives any maximum of the density on a bond between two like atoms of a non-metal or metalloid to those atoms.", "The remaining notes are on the crystal's structure and ground state.", "In a crystal of molecules, the gap in r²SCAN+rVV10 was typically 35 to 45% narrower than by G₀W₀ in our tests."], "structure": {"cell": {"a": 11.505, "b": 6.307, "c": 16.055, "beta": 91.34}, "sites": [["Mg", "4a", 0, 0, 0], ["O", "4e", 0, 0.1542, 0.25], ["O", "8f", -0.011, 0.2948, 0.0507], ["O", "8f", 0.0083, 0.1278, 0.6214], ["O", "8f", 0.1755, 0.0259, 0.0033], ["O", "8f", 0.1661, 0.463, 0.6128], ["H", "8f", 0.0151, 0.0234, 0.667], ["H", "8f", 0.0529, 0.2262, 0.8616], ["H", "8f", 0.0649, 0.2493, 0.2634], ["H", "8f", 0.0757, 0.3468, 0.4172], ["H", "8f", 0.0566, 0.3767, 0.0712], ["H", "8f", 0.1273, 0.3248, 0.6154], ["H", "8f", 0.1891, 0.5072, 0.1705], ["H", "8f", 0.22, 0.0369, 0.0556], ["H", "8f", 0.2316, 0.0003, 0.959], ["Br", "8f", 0.1862, 0.4683, 0.8182]], "relaxed_in": "r²SCAN+rVV10", "starting_structure": "a calculated one from the Materials Project"}, "values": {"mean_charges_e": {"Mg": 1.78, "O": -1.28, "H": 0.62, "Br": -0.72}, "charges_of_unlike_sites_e": {"O1": -1.22, "O2": -1.3, "O3": -1.3, "O4": -1.32, "O5": -1.24, "H1": 0.65, "H2": 0.6, "H3": 0.6, "H4": 0.6, "H5": 0.64, "H6": 0.63, "H7": 0.6, "H8": 0.6, "H9": 0.65}, "mean_basin_volumes_Å3": {"Mg": 4.5, "O": 18.4, "H": 2.1, "Br": 41.6}}, "ground_state": {"method": "r²SCAN+rVV10", "program": "our DFT code", "energy_above_hull_meV_per_atom": 0, "magnetic_order": "none"}, "run_times": {"this_property": ["Our DFT code, r²SCAN+rVV10 single point with Bader charges (60 atoms, 72 k-points): 28 s on 16 vCPUs (AMD EPYC)."]}}